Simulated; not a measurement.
{"formula": "Mg2TiO4", "space_group": "Fd-3m", "property": "lattice thermal conductivity", "of": {"temperature_K": 300}, "method": {"name": "the phonons' Boltzmann equation with three-phonon, four-phonon and isotope scattering, and wave-like tunnelling between branches, on forces from r²SCAN", "program": "The DFT code, phono3py 4.13 and FourPhonon 1.3, with our own scripts for the force constants", "known_error": "In our test of r²SCAN near 300 K on 44 crystals that are bonded in three dimensions, it lay typically 13% above single crystals' measured values and 50% above polycrystals', and one in ten was off by a factor of 2."}, "notes": ["The crystal is taken as perfectly ordered, and any mixing of its elements on one kind of site, as in a solid solution, would usually lower the conductivity, and greatly if their masses differ widely.", "The conductivity is a mean over directions, for the perfect lattice as it is at 0 K, whether or not that survives to this temperature.", "The force constants were fitted to the forces in 44 randomly displaced supercells, with Born charges found by perturbation theory with r²SCAN.", "The strongest bonds set the cubic forces' share, which says little of a loosely held atom.", "The carriers' medians are weighted by the heat that each mode carries, and that of the free path needn't be the product of the other two. These medians follow whichever modes still carry the heat, so more scattering can raise them.", "Branches are counted from the lowest at each wavevector.", "The phonons' mesh has 729 wavevectors, and a listed mode's share of the heat is that of all its equivalent wavevectors together. The modes nearest Γ also stand for the longer waves that the mesh misses, so their shares, and those of the lowest frequencies, depend on the mesh.", "Tunnelling between branches is in the conductivity, and is left out of the shares of the heat and of the medians.", "The grains' walls are taken to scatter every phonon.", "Wavevectors q are in the reciprocal axes of the conventional cell.", "The remaining notes are on the crystal's structure and ground state.", "In a wide-gap oxide of Ti, V, Nb, Ta, Mo or W, the gap in r²SCAN is typically 0 to 15% below the measured edge of absorption, by our tests."], "structure": {"origin_choice": 2, "cell": {"a": 8.378}, "sites": [["Mg", "16c", 0, 0, 0], ["Ti", "8b", 0.375, 0.375, 0.375], ["O", "32e", 0.2482, 0.2482, 0.2482]], "relaxed_in": "r²SCAN", "starting_structure": "a calculated one from the Open Quantum Materials Database"}, "values": {"conductivity_W_per_m_K": 28, "isotopically_pure_conductivity_W_per_m_K": 29, "conductivity_in_100_nm_grains_W_per_m_K": 15, "frequency_below_which_heat_is_carried_in_100_nm_grains_cm-1": {"50%": 160, "90%": 337}, "percent_of_heat_by_the_lowest_three_branches_in_100_nm_grains": 64, "lattice_thermal_diffusivity_mm2_per_s": 9.9, "isochoric_heat_capacity_MJ_per_m3_K": 2.86, "heat_carriers": {"median_free_path_nm": 68, "median_speed_km_per_s": 4.9, "median_lifetime_ps": 14, "percent_of_heat_capacity_that_carries_half_the_heat": 1.0}, "frequency_below_which_heat_is_carried_cm-1": {"50%": 111, "90%": 272}, "percent_of_heat_by_frequency_cm-1": {"0 to 50": 16, "50 to 100": 27, "100 to 150": 23, "150 to 200": 15, "200 to 250": 7, "250 to 300": 5, "300 to 350": 3, "over 350": 4}, "percent_of_heat_by_branch": {"1": 21, "2": 36, "3": 22, "4": 2, "5": 1, "6": 3, "7 to 42": 16}, "modes_that_carry_the_most_heat": [{"branch": 3, "at": "q = (1/9, 1/9, 1/9)", "equivalent_wavevectors": 8, "frequency_cm-1": 70, "speed_km_per_s": 9.0, "lifetime_ps": 56, "percent_of_heat": 9.1}, {"branch": 2, "at": "q = (2/9, 0, 0)", "equivalent_wavevectors": 6, "frequency_cm-1": 47, "speed_km_per_s": 5.2, "lifetime_ps": 160, "percent_of_heat": 6.1}, {"branch": 1, "at": "q = (2/9, 0, 0)", "equivalent_wavevectors": 6, "frequency_cm-1": 47, "speed_km_per_s": 5.2, "lifetime_ps": 160, "percent_of_heat": 6.1}, {"branch": 2, "at": "q = (2/9, 2/9, 0)", "equivalent_wavevectors": 12, "frequency_cm-1": 66, "speed_km_per_s": 5.2, "lifetime_ps": 72, "percent_of_heat": 4.6}, {"branch": 2, "at": "q = (1/3, 1/9, 1/9)", "equivalent_wavevectors": 24, "frequency_cm-1": 74, "speed_km_per_s": 4.9, "lifetime_ps": 31, "percent_of_heat": 3.2}, {"branch": 2, "at": "q = (4/9, 2/9, 0)", "equivalent_wavevectors": 24, "frequency_cm-1": 103, "speed_km_per_s": 5.0, "lifetime_ps": 32, "percent_of_heat": 3.0}, {"branch": 3, "at": "q = (2/9, 2/9, 0)", "equivalent_wavevectors": 12, "frequency_cm-1": 111, "speed_km_per_s": 8.5, "lifetime_ps": 14, "percent_of_heat": 2.4}, {"branch": 3, "at": "q = (1/3, 1/9, 1/9)", "equivalent_wavevectors": 24, "frequency_cm-1": 128, "speed_km_per_s": 8.3, "lifetime_ps": 8.0, "percent_of_heat": 2.3}], "heat_capacity_weighted_anharmonic_linewidth_percent_of_frequency": 0.91, "cubic_forces_at_classical_thermal_displacements_percent_of_harmonic": 15, "four_phonon_percent_of_heat_carrying_phonons_scattering": 4, "tunnelling_percent_of_conductivity": 2}, "ground_state": {"method": "r²SCAN", "program": "dft", "energy_above_hull_meV_per_atom": 0, "magnetic_order": "none"}, "notes_on_the_results": {"notes": ["The conductivity would be 4% higher without four-phonon scattering, and 1% lower in the relaxation-time approximation.", "Our own correction for the longest sound waves, which phono3py's mesh samples poorly, gives 13% of the conductivity.", "Tunnelling isn't calculated again for the mean values without four-phonon scattering, with one isotope of each element and in grains, but is held at 0.67 W/(m K).", "By the fitted force constants, the lowest optical mode at Γ is 208 cm⁻¹, with 78% of its kinetic energy on Mg and 22% on O; and the lowest mode of the waves that double the cell, at L, is 148 cm⁻¹, moving the atoms mostly across the wavevector, with 40% of its kinetic energy on O, 37% on Mg and 23% on Ti.", "A separate calculation of its harmonic spectrum, by frozen waves, found no imaginary mode at its own wavevectors."]}, "run_times": {"this_property": ["Drawing of randomly displaced supercells: 1 s on 4 vCPUs (AMD EPYC).", "r²SCAN single point, 40 runs: from 9 s (42 atoms, 4 k-points) to 26 s (56 atoms, 2×2×2 k-mesh) on 4 vCPUs (AMD EPYC), summing to 12 min.", "r²SCAN single point, 8 runs (70 atoms): from 10 s (2×2×2 k-mesh) to 17 s (12 k-points) on 16 vCPUs (AMD EPYC), summing to 1.7 min.", "r²SCAN DFPT permittivity and Born charges with their ground state (14 atoms, 4×4×4 k-mesh, further k-points of its own for the field's response): 15 s on 4 vCPUs (AMD EPYC).", "phono3py and FourPhonon, phonon Boltzmann transport with three-phonon scattering and randomly sampled four-phonon processes, after a fit of force constants to given forces (14 atoms, 729 three-phonon q-points): 1.7 min on 16 vCPUs (AMD EPYC).", "Together these used 1.7 vCPU-hours."]}}